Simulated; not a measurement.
{"formula": "Sr2Zn5Sn", "space_group": "Cmcm", "property": "electric field gradients and quadrupole couplings", "method": {"name": "r²SCAN", "program": "dft", "known_error": "In our tests on 74 crystals, 83 quadrupole couplings of various elements lay typically 10% from the measured ones, and within 25% four times in five, though small ones can be far off."}, "notes": ["The gradients are for atoms at rest. Vzz is the tensor's principal value of largest size. A coupling is the size of eQVzz/h, for the isotope's tabulated quadrupole moment Q (Stone, IAEA, INDC(NDS)-0833, 2021). A site's number counts its element's sites in the structure's order.", "Spin–orbit coupling is left out, which can move the gradients at and beside Sn. In our tests it moved some heavy elements' by next to nothing, and Bi's in Bi₂Se₃ by over half."], "caution": "Some of these results are doubtful; see the notes after them.", "values": {"sites": {"Sr1": {"Vzz_1e21_V_per_m2": -3.62, "asymmetry": 0.53, "isotope": "87Sr", "quadrupole_coupling_size_MHz": 26.7, "highest_NQR_line_MHz": 4.35}, "Sr2": {"Vzz_1e21_V_per_m2": 1.71, "asymmetry": 0.87, "isotope": "87Sr", "quadrupole_coupling_size_MHz": 12.6, "highest_NQR_line_MHz": 1.97}, "Zn1": {"Vzz_1e21_V_per_m2": 3.01, "asymmetry": 0.52, "Vzz_axis": "along a", "isotope": "67Zn", "quadrupole_coupling_size_MHz": 8.89, "highest_NQR_line_MHz": 2.54}, "Zn2": {"Vzz_1e21_V_per_m2": 3.21, "asymmetry": 0.35, "Vzz_axis": "at 83° to its shortest bond (to Zn)", "isotope": "67Zn", "quadrupole_coupling_size_MHz": 9.46, "highest_NQR_line_MHz": 2.77}, "Zn3": {"Vzz_1e21_V_per_m2": 3.32, "asymmetry": 0.17, "Vzz_axis": "towards a neighbouring Zn", "isotope": "67Zn", "quadrupole_coupling_size_MHz": 9.79, "highest_NQR_line_MHz": 2.92}, "Sn": {"Vzz_1e21_V_per_m2": -10.1, "asymmetry": 0.06}}}, "structure": {"cell": {"a": 4.622, "b": 16.759, "c": 9.271}, "sites": [["Sr", "4a", 0, 0, 0], ["Sr", "4c", 0, 0.2047, 0.25], ["Zn", "4c", 0, 0.3972, 0.25], ["Zn", "8f", 0, 0.1846, 0.6111], ["Zn", "8f", 0, 0.343, 0.509], ["Sn", "4c", 0, 0.5607, 0.25]], "relaxed_in": "r²SCAN", "starting_structure": "a guess, made by putting other elements into a structure that a learned potential had relaxed, and scaling its cell"}, "ground_state": {"method": "r²SCAN", "program": "dft", "energy_above_hull_meV_per_atom": 70, "magnetic_order": "none"}, "notes_on_the_results": {"notes": ["At Sr1, Sr2 and Sn, a coarser mesh of k-points may change the gradient by up to a quarter, or by 0.04 × 10²¹ V/m² where it is small.", "Where the asymmetry is near 1, Vzz's sign and axis say little."]}, "run_times": {"this_property": ["r²SCAN single point with electric field gradients, 2 runs (16 atoms): 18 s (270 k-points) and 27 s (540 k-points) on 16 vCPUs (AMD EPYC)."]}}